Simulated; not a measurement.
{"formula": "Dy3Ga5O12", "space_group": "Ia-3d", "property": "orbital make-up of the electronic states", "method": {"name": "r²SCAN, with Löwdin's projections of the states", "program": "our DFT code", "known_error": "In our tests on 61 crystals, our DFT code and VASP agreed within 0.05 eV on a centre and 1 point on a share nine times in ten, but another choice of orbitals often changes a share by 10 to 60% of itself, and typically moves a centre by 0.1 eV, or by 0.3 for an early metal's d and 0.7 for a metal's p."}, "notes": ["Our DFT code projects the states on free atoms' orbitals, made orthogonal by Löwdin's method, and our own script averages over energy, so counts and shares are approximate.", "A shell's centre is the mean energy of the middle 80% of its filled states, over all its element's atoms, and its marks are the means around their 10% and 90% points. Its count includes its share of the bonds, so a formally empty shell has one too.", "What a shell has below the lowest energy that is counted, as in the 2s bands of N, O and F, is left out, so its count can be short.", "Energies are from the valence-band top, and states are counted down to −12 eV, or −17 for Ga 4s. A shell may have gaps between its marks, so its centre is a mean and needn't be a level. Weight in a distant band can pull a mark far out, and the centre too.", "The shares of the highest filled and the lowest empty state are means over any states that are degenerate with them. Those within 0.3 eV can differ, since a flatter band nearby can outweigh that state.", "The d shell of Dy is wide enough to take in part of the neighbours' states, so its weight in the filled states can be too high.", "The remaining notes are on the crystal's structure and ground state.", "Dy is calculated as trivalent, with its 4f electrons held in the core, so their moment and levels are left out. Its PAW file is pslibrary's, regenerated with an added f projector that was set by agreement with VASP.", "The gap in r²SCAN is usually too narrow, but the 4f levels that are left out, above all Pr's and Tb's, can really lie inside a wide gap, and make the real one narrower still."], "caution": "Some of these results are doubtful; see the notes after them.", "values": {"filled_shells": {"Dy 5d": {"electrons_per_atom": 1.1, "centre_eV": -2.36, "lower_mark_eV": -4.9, "upper_mark_eV": -0.7}, "Ga 4s": {"electrons_per_atom": 0.5, "centre_eV": -5.1, "lower_mark_eV": -6.7, "upper_mark_eV": -2.9}, "Ga 4p": {"electrons_per_atom": 0.8, "centre_eV": -2.98, "lower_mark_eV": -4.8, "upper_mark_eV": -1.3}, "O 2p": {"electrons_per_atom": 4.9, "centre_eV": -1.77, "lower_mark_eV": -4.4, "upper_mark_eV": -0.3}}, "shares_within_0.3_eV_of_the_valence_band_top_percent": {"O 2p": 95, "Dy 5d": 1, "the rest": 3}, "shares_within_0.3_eV_of_the_conduction_band_bottom_percent": {"Ga 4s": 38, "O 2p": 6, "Dy 5d": 5, "Ga 4p": 1, "the rest": 49}, "shares_of_the_highest_filled_state_percent": {"O 2p": 97, "the rest": 3}, "shares_of_the_lowest_empty_state_percent": {"Ga 4s": 39, "Dy 5d": 5, "O 2p": 3, "the rest": 53}}, "structure": {"cell": {"a": 12.267}, "sites": [["Dy", "24c", 0.125, 0, 0.25], ["Ga", "16a", 0, 0, 0], ["Ga", "24d", 0.375, 0, 0.25], ["O", "96h", 0.0276, 0.0556, 0.6499]], "relaxed_in": "r²SCAN", "starting_structure": "a measured one from the Crystallography Open Database"}, "ground_state": {"method": "r²SCAN", "program": "our DFT code", "energy_above_hull_meV_per_atom": 0, "magnetic_order_without_4f_moments": "none"}, "notes_on_the_results": {"notes": ["The rest of the states lies in shells that aren't named, such as most elements' outer s, or in no orbital, as between the atoms. At the conduction-band bottom it is so large that the named shells are a poor description. Most metals' empty p shells aren't projected on, so their neighbours' counts and shares take in part of that weight."]}, "run_times": {"this_property": ["Our DFT code, r²SCAN single point with density of states (80 atoms, 3×3×3 k-mesh, 7×7×7 k-mesh for the density of states): 3.3 min on 16 vCPUs (Intel Xeon)."]}}